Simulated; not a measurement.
{"formula": "Ag2HgSnTe4", "space_group": "I-42m", "property": "electron–phonon coupling and superconductivity", "method": {"name": "An attempt at harmonic phonons and their coupling to the electrons by linear response in PBEsol, with spin–orbit coupling, and then at the isotropic Eliashberg equations, with an assumed μ* of 0.13, the conventional value (arXiv:cond-mat/9604124), which we take at the phonons' root mean square energy", "program": "dft"}, "notes": ["The second relaxation and the linear response have no dispersion forces.", "The second relaxation has no spin–orbit coupling.", "It's in PBEsol since we don't run r²SCAN's linear response with spin–orbit coupling.", "The remaining notes are on the crystal's structure and ground state.", "r²SCAN+rVV10 puts Cu's and Ag's filled d levels too high, so such a compound's gap is typically 0.6 to 1.1 eV too narrow, and can close."], "caution": "Some of these results are doubtful; see the notes after them.", "structure": {"cell": {"a": 6.433, "c": 12.883}, "sites": [["Ag", "4d", 0, 0.5, 0.25], ["Hg", "2a", 0, 0, 0], ["Sn", "2b", 0, 0, 0.5], ["Te", "8i", 0.2457, 0.2457, 0.3706]], "relaxed_in": "r²SCAN+rVV10", "starting_structure": "a calculated one, made by putting other elements into a structure from the Materials Project or the Crystallography Open Database and relaxing it with the learned potential PET-OMat"}, "values": {"electron_phonon_coupling_lambda": null, "superconducting_temperature_K": null}, "ground_state": {"method": "r²SCAN+rVV10", "program": "dft", "energy_above_hull_meV_per_atom": 20, "magnetic_order": "none"}, "notes_on_the_results": {"notes": ["No value is given. It is a semimetal or a poor metal, with a plasma energy of 0.9 eV in PBEsol, whose few carriers depend too much on the functional and the mesh.", "The run for the linear response has 3.4 times as many states at the Fermi level as the ground state's, so its coupling could be that of another state. Relaxed again, its volume is 1.4% smaller. The run's numbers follow all the same. They may be far off.", "The DFT code relaxed the crystal again in PBEsol, where its volume is 1.4% smaller. Linear response gave its harmonic phonons and their coupling to the electrons, with spin–orbit coupling, on a mesh that stands for a supercell 13 Å wide. The electrons' smearing of 0.4 eV, with which the phonons were calculated, can hide a weak charge-density wave. For the sums over the Fermi surface, the phonons and their coupling were interpolated onto a much denser mesh.", "Coupling: λ = 0.07, with 0.07 states per eV per atom at PBEsol's Fermi level. The phonons that couple have a logarithmic mean of 6.9 meV and a root mean square of 11.1 meV, so λ⟨ω²⟩ = 9 meV². That product goes inversely as the mass of the atoms that move, so it weighs light atoms most, and compares the strength of scattering only between crystals of like masses. The highest phonon is 22.3 meV.", "Phonons under 5.8 meV give half of λ. By wavevector, the 12% of the zone that couples most strongly gives half. The three lowest of the 24 branches give 19%. By the atoms that move, Ag gives 0.02, Hg gives 0.01, Sn gives 0.01 and Te gives 0.04.", "Transition: the isotropic Eliashberg equations give none down to 0.1 K with an assumed repulsion of μ* = 0.13, or even 0.10.", "The coupling makes the electrons 1 + λ = 1.07 times as heavy, and with that their heat capacity over the temperature is γ = 1.39 mJ/(mol K²) per formula unit. The bands alone give a plasma energy of E = 0.9 eV and a Fermi speed of v = 0.40 × 10⁶ m/s, in the mean over directions. With no isotropic transition, no gap, penetration depth or coherence length is given.", "With an eighth of the points on the mesh for the Fermi surface, λ comes out 2% higher. The full mesh's density of states is within 3% of the converged one. The phonons' own mesh wasn't refined. The phonons were calculated directly at none of the wavevectors that would double the primitive cell, so an instability there could be missed."], "on_the_method": {"known_error": "In our tests on 11 heavy superconductors it gave 0.4 to 3.4 times the measured transition temperatures, and typically 0.8 times. Those runs had passed the checks that this one failed."}}, "run_times": {"this_property": ["PBEsol single point, 2 runs (8 atoms): 11 s (32 k-points) and 17 s (392 k-points) on 4 vCPUs (Intel Xeon).", "PBEsol relaxation (8 atoms, 147 k-points, 5 steps): 17 s on 4 vCPUs (Intel Xeon).", "PBEsol+SOC DFPT electron–phonon coupling with its ground state, Boltzmann resistivity and Eliashberg equations (8 atoms, 243 k-points, 9-point q-mesh, 4,608-point fine k- and q-mesh): 8.1 h on 60 vCPUs (Intel Xeon).", "Together these used 488 vCPU-hours."]}}